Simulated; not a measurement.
{"formula": "Ba3U2NpO9", "space_group": "P-3m1", "property": "electric field gradients and quadrupole couplings", "method": {"name": "r²SCAN+U (U = 1 eV on uranium and 1 eV on Np)", "program": "dft", "known_error": "In our tests on 74 crystals, none a known magnet or with a U, 83 quadrupole couplings lay typically 10% from the measured ones, but small ones can be far off, and in four salts with nearly degenerate d orbitals Fe's Mössbauer splittings were mostly 1.6 to 3 times too large."}, "notes": ["The gradients are for atoms at rest. Vzz is the tensor's principal value of largest size. A coupling is the size of eQVzz/h, for the isotope's tabulated quadrupole moment Q (Stone, IAEA, INDC(NDS)-0833, 2021). A site's number counts its element's sites in the structure's order.", "Spin–orbit coupling is left out, which can move the gradients at and beside U and Np. In our tests it moved some heavy elements' by next to nothing, and Bi's in Bi₂Se₃ by over half.", "The gradients are those of the magnetic state, whose order, uneven filling of the orbitals or slight distortion can give a site a gradient or an asymmetry that the structure's symmetry forbids. Where it makes a site's atoms differ, the largest is given. An NQR line leaves out the hyperfine field of that order, which would split it.", "The remaining notes are on the crystal's structure and ground state.", "The ground state's moments on uranium and neptunium are the spins alone, without the orbital moments that spin–orbit coupling brings. The real moments on uranium and neptunium, and their order, may be quite different, or they may vanish.", "The ground state's two gaps alone don't show whether spin–orbit coupling has inverted the bands.", "In our tests on UO₂, CeO₂ and CeF₃, the gap in r²SCAN+U was about 1 to 3 eV too narrow (against the measured gaps in Chen and Kaltsoyannis, J. Phys. Chem. C 126, 11426, 2022; Lukens et al., Chemical Science, 2023; and Itoh et al., Journal of Luminescence, 2009).", "With spin–orbit coupling a gap in r²SCAN+U is usually too narrow, unless the bands are inverted, so it needn't be nearer the real one than the gap without.", "r²SCAN+U can choose the wrong magnetic order, or give one to a crystal that really has none."], "caution": "The crystal's structure or ground state is in some doubt; see the notes after the results.", "structure": {"cell": {"a": 6.291, "c": 7.761}, "sites": [["Ba", "1a", 0, 0, 0], ["Ba", "2d", "1/3", "2/3", 0.3359], ["U", "2d", "1/3", "2/3", 0.8325], ["Np", "1b", 0, 0, 0.5], ["O", "3e", 0.5, 0, 0], ["O", "6i", 0.167, 0.833, 0.6646]], "relaxed_in": "r²SCAN+U (U = 1 eV on uranium and 1 eV on Np)", "starting_structure": "a calculated one from the Alexandria database"}, "values": {"sites": {"Ba1": {"Vzz_1e21_V_per_m2": 1.13, "asymmetry": 0.0, "isotope": "137Ba", "quadrupole_coupling_size_MHz": 6.45, "highest_NQR_line_MHz": 3.22}, "Ba2": {"Vzz_1e21_V_per_m2": -0.132, "asymmetry": 0.0, "isotope": "137Ba", "quadrupole_coupling_size_MHz": 0.753, "highest_NQR_line_MHz": 0.376}, "U": {"Vzz_1e21_V_per_m2": null}, "Np": {"Vzz_1e21_V_per_m2": null}, "O1": {"Vzz_1e21_V_per_m2": -2.9, "asymmetry": 0.11, "Vzz_axis": "towards a neighbouring U", "isotope": "17O", "quadrupole_coupling_size_MHz": 1.8, "highest_NQR_line_MHz": 0.537}, "O2": {"Vzz_1e21_V_per_m2": -2.37, "asymmetry": 0.09, "Vzz_axis": "along its bonds to Np and U", "isotope": "17O", "quadrupole_coupling_size_MHz": 1.47, "highest_NQR_line_MHz": 0.439}}}, "ground_state": {"method": "r²SCAN+U", "program": "dft", "energy_above_hull_meV_per_atom": 49, "magnetic_order": "ferromagnetic"}, "notes_on_the_results": {"notes": ["In 10²¹ V/m², Vzz comes out as +9.25 (asymmetry 0.00) at U and +2.54 (asymmetry 0.00) at Np. That isn't given as a value, since the f shell may be partly filled, and this calculation can't be relied on for which of its orbitals are filled.", "By Löwdin's projections, O1's p orbital along the axis of Vzz holds 1.61 electrons, and the two across it 1.64 each on average; O2's p orbital along the axis of Vzz holds 1.60 electrons, and the two across it 1.64 each on average. These counts move charge from anions to cations, so they compare only between sites with like neighbours, and to about 0.03 electron. In our tests an imbalance of under 0.2 electron followed the gradient poorly.", "The remaining notes are on the crystal's structure and ground state.", "The gap depends on the magnetic order: on the k-points of the final runs in r²SCAN+U, an order with opposed spins at +1.2 meV per U or Np atom has a gap about 0.3 eV wider than the given order's.", "The electrons with a U may settle in several states, and this is the lowest that a search found in this cell."]}, "run_times": {"this_property": ["r²SCAN+U single point with electric field gradients (15 atoms, 144 k-points, spin-polarised): 2.5 min on 4 vCPUs (Intel Xeon).", "r²SCAN+U single point (15 atoms, 144 k-points, spin-polarised): 2.4 min on 4 vCPUs (Intel Xeon).", "Together these used 19 vCPU-minutes."]}}